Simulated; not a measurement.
{"formula": "Al7C3N3", "space_group": "P6_3mc", "property": "electric field gradients and quadrupole couplings", "method": {"name": "r²SCAN", "program": "dft", "known_error": "In our tests on 74 crystals, 83 quadrupole couplings of various elements lay typically 10% from the measured ones, and within 25% four times in five, though small ones can be far off."}, "notes": ["The gradients are for atoms at rest. Vzz is the tensor's principal value of largest size. A coupling is the size of eQVzz/h, for the isotope's tabulated quadrupole moment Q (Stone, IAEA, INDC(NDS)-0833, 2021). A site's number counts its element's sites in the structure's order."], "values": {"sites": {"Al1": {"Vzz_1e21_V_per_m2": -3.34, "asymmetry": 0.0, "Vzz_axis": "along c (towards a neighbouring C)", "isotope": "27Al", "quadrupole_coupling_size_MHz": 11.8, "highest_NQR_line_MHz": 3.55}, "Al2": {"Vzz_1e21_V_per_m2": 6.33, "asymmetry": 0.0, "Vzz_axis": "along c", "isotope": "27Al", "quadrupole_coupling_size_MHz": 22.4, "highest_NQR_line_MHz": 6.73}, "Al3": {"Vzz_1e21_V_per_m2": -2.61, "asymmetry": 0.0, "Vzz_axis": "along c (towards a neighbouring N)", "isotope": "27Al", "quadrupole_coupling_size_MHz": 9.24, "highest_NQR_line_MHz": 2.77}, "Al4": {"Vzz_1e21_V_per_m2": 5.18, "asymmetry": 0.0, "Vzz_axis": "along c", "isotope": "27Al", "quadrupole_coupling_size_MHz": 18.4, "highest_NQR_line_MHz": 5.51}, "Al5": {"Vzz_1e21_V_per_m2": -2.25, "asymmetry": 0.0, "Vzz_axis": "along c (towards a neighbouring C)", "isotope": "27Al", "quadrupole_coupling_size_MHz": 7.97, "highest_NQR_line_MHz": 2.39}, "Al6": {"Vzz_1e21_V_per_m2": -3.55, "asymmetry": 0.0, "Vzz_axis": "along c (towards a neighbouring N)", "isotope": "27Al", "quadrupole_coupling_size_MHz": 12.6, "highest_NQR_line_MHz": 3.78}, "Al7": {"Vzz_1e21_V_per_m2": -4.53, "asymmetry": 0.0, "Vzz_axis": "along c (towards a neighbouring N)", "isotope": "27Al", "quadrupole_coupling_size_MHz": 16.1, "highest_NQR_line_MHz": 4.82}, "C1": {"Vzz_1e21_V_per_m2": 1.44, "asymmetry": 0.0}, "C2": {"Vzz_1e21_V_per_m2": -0.25, "asymmetry": 0.0}, "C3": {"Vzz_1e21_V_per_m2": 1.38, "asymmetry": 0.0}, "N1": {"Vzz_1e21_V_per_m2": -0.75, "asymmetry": 0.0, "isotope": "14N", "quadrupole_coupling_size_MHz": 0.371, "highest_NQR_line_MHz": 0.278}, "N2": {"Vzz_1e21_V_per_m2": -0.73, "asymmetry": 0.0, "isotope": "14N", "quadrupole_coupling_size_MHz": 0.361, "highest_NQR_line_MHz": 0.27}, "N3": {"Vzz_1e21_V_per_m2": -0.45, "asymmetry": 0.0, "isotope": "14N", "quadrupole_coupling_size_MHz": 0.222, "highest_NQR_line_MHz": 0.167}}}, "structure": {"cell": {"a": 3.232, "c": 31.858}, "sites": [["Al", "2a", 0, 0, 0], ["Al", "2a", 0, 0, 0.1302], ["Al", "2a", 0, 0, 0.2807], ["Al", "2b", "1/3", "2/3", 0.0726], ["Al", "2b", "1/3", "2/3", 0.2019], ["Al", "2b", "1/3", "2/3", 0.3589], ["Al", "2b", "1/3", "2/3", 0.9206], ["C", "2a", 0, 0, 0.0601], ["C", "2a", 0, 0, 0.3888], ["C", "2b", "1/3", "2/3", 0.1409], ["N", "2a", 0, 0, 0.2231], ["N", "2b", "1/3", "2/3", 0.3012], ["N", "2b", "1/3", "2/3", 0.9773]], "relaxed_in": "r²SCAN", "starting_structure": "a measured one from the Crystallography Open Database"}, "ground_state": {"method": "r²SCAN", "program": "dft", "energy_above_hull_meV_per_atom": 110, "magnetic_order": "none"}, "notes_on_the_results": {"notes": ["By Löwdin's projections, Al2's p orbital along the axis of Vzz holds 0.43 electrons, and the two across it 0.53 each on average; Al4's p orbital along the axis of Vzz holds 0.45 electrons, and the two across it 0.53 each on average; Al7's p orbital along the axis of Vzz holds 0.53 electrons, and the two across it 0.48 each on average. These counts move charge from anions to cations, so they compare only between sites with like neighbours, and to about 0.03 electron. So small an imbalance says little about the gradient.", "At C1, C2, C3, N1, N2 and N3, a coarser mesh of k-points may change the gradient by up to a quarter, or by 0.04 × 10²¹ V/m² where it is small."]}, "run_times": {"this_property": ["r²SCAN single point with electric field gradients, 2 runs (26 atoms): 9 s (338 k-points) and 15 s (512 k-points) on 16 vCPUs (Intel Xeon).", "r²SCAN single point (26 atoms, 450 k-points): 22 s on 16 vCPUs (AMD EPYC).", "Together these used 12 vCPU-minutes."]}}